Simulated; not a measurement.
{"material": "amorphous As₃₁Si₁₁Se₃₁S₂₇", "family": "infrared chalcogenide glasses", "design": {"base": "As", "second": "Si", "second_percent": 11, "third": "Se", "third_percent": 31, "fourth": "S", "fourth_percent": 27}, "nominal_atomic_percent": {"As": 31.0, "S": 27.0, "Se": 31.0, "Si": 11.0}, "method": "One cell of this glass, which learned potentials quenched from the melt and DFT then relaxed. One cell's values scatter about the glass's. The melts were cooled under a load, which was chosen to bring six trial glasses near their measured densities. So fast a quench leaves more disorder than a real glass has, and the composition may really crystallise or unmix. VASP then calculated the cells in r²SCAN+rVV10 at one k-point, without spin. A cell counts as relaxed if no force is over 0.15 eV/Å. A learned potential proposes how the ions follow a strain or a field, and directions in which it slides are pinned. That can leave one cell's modulus a fifth too high. The moduli are Voigt's averages, an upper bound. Neighbours are counted within 0.4 Å of the sum of their covalent radii but not across four-membered rings, and their means are over the atoms. The mean bond length averages each kind of bond's median. The formation energy is from the elements' crystals and molecules, whose runs had their own cutoff and k-meshes, with no correction. The electrons' responses are plain r²SCAN's. The spectrum is of independent electrons on a finer mesh, with the empty bands raised by HSE06's shift. Tauc's line is fitted where α is 100,000 to 400,000 per cm. The index is at 1550 nm, from that spectrum alone. The index leaves out the defects' absorption, below the Tauc gap or under 0.25 eV in r²SCAN. A nearly gapless cell's index can be a fifth from the others'.", "check_against_measurements": {"summary": "Against measurements on chalcogenide films and glasses, this method's mean error, and its root-mean-square error in a change, were: density 3% low and 4% (32 cases, and 1 with no value); Young's modulus 14% low and 20% (32 cases); index 7% high and 11% (18 cases); dielectric constant κ 4% high and 24% (8 cases, and 2 with no value); Tauc gap 22% low and 29% (27 cases). Over amorphous materials of all sorts, they were 1% high and 2% for 50 bond lengths, and 1% high and 13% for 53 coordination numbers. Between like materials the Tauc gap did no better than predicting no change. There were too few cases to judge dielectric constant κ. No formation energy or thermal conductivity was compared.", "properties": {"density": {"bar": "met", "least_change_taken_as_resolved": "10%"}, "Young's modulus": {"bar": "missed, with an error in a change of 20%, against a bar of 13% and 44% for predicting no change", "least_change_taken_as_resolved": "22%"}, "refractive index": {"bar": "missed, with an error in a change of 11%, against a bar of 3.5% and 22% for predicting no change", "least_change_taken_as_resolved": "13%"}, "mean bond length": {"bar": "missed, with an error in a change of 2.7% among films, against a bar of 2% and 22% for predicting no change", "least_change_taken_as_resolved": "4%"}, "mean coordination number": {"bar": "missed, with an error in a change of 13% (15% among films), against a bar of 10% and 69% for predicting no change", "least_change_taken_as_resolved": "17%"}}, "failed": {"Tauc gap, between like materials": "an error in a change of 29%, against a bar of 9% and 24% for predicting no change"}}, "atoms_in_the_cell": {"As": 30, "S": 26, "Se": 30, "Si": 11}, "density_g_per_cm3": 3.572, "youngs_modulus_gpa": 15.742, "mean_coordination": 2.536, "mean_bond_length_angstrom": 2.323, "formation_energy_ev_per_atom": -0.216, "bulk_modulus_gpa": 13.228, "shear_modulus_gpa": 6.047, "failures": [], "structure_from_the_learned_potential": {"cubic_cell_side_angstrom": 13.913, "positions_angstrom": {"As": [[12.067, 10.006, 5.834], [11.247, 3.511, 5.023], [10.768, 10.751, 1.849], [11.805, 1.74, 10.37], [0.479, 6.939, 5.271], [4.165, 0.451, 1.442], [5.039, 10.29, 9.761], [5.989, 4.292, 4.821], [8.84, 11.026, 4.34], [8.979, 9.171, 11.504], [4.63, 11.199, 3.414], [1.111, 3.12, 11.227], [7.085, 7.139, 9.126], [7.666, 5.179, 7.732], [0.419, 1.404, 7.607], [2.115, 11.784, 10.388], [11.948, 2.101, 7.861], [0.61, 0.524, 1.449], [5.147, 10.832, 6.525], [8.962, 6.832, 10.717], [7.918, 6.455, 2.496], [2.748, 4.485, 6.352], [8.711, 0.688, 4.994], [0.231, 7.999, 1.087], [2.429, 8.084, 2.369], [12.764, 4.382, 8.483], [10.016, 8.91, 4.987], [4.717, 6.785, 11.174], [3.044, 11.489, 5.345], [10.283, 7.66, 8.742]], "S": [[1.162, 3.123, 13.585], [4.385, 9.193, 7.878], [2.748, 5.821, 10.497], [4.524, 6.681, 13.433], [12.059, 3.985, 10.616], [8.376, 2.476, 12.725], [0.932, 6.586, 13.348], [7.736, 12.272, 9.091], [12.487, 11.532, 11.152], [3.29, 13.732, 5.743], [9.917, 13.538, 6.632], [11.494, 2.439, 3.002], [0.982, 3.447, 8.42], [0.962, 12.975, 3.206], [5.098, 2.249, 0.36], [9.565, 13.151, 11.857], [6.071, 7.774, 2.12], [0.267, 4.765, 2.446], [10.699, 12.156, 3.653], [13.25, 8.478, 10.425], [11.033, 5.513, 3.873], [6.806, 0.477, 6.267], [5.519, 9.533, 4.687], [8.339, 1.522, 9.331], [4.546, 4.214, 7.797], [5.84, 4.793, 10.845]], "Se": [[11.594, 1.435, 13.819], [2.36, 13.68, 13.88], [8.331, 8.827, 7.941], [3.869, 5.339, 4.356], [8.402, 10.347, 2.077], [1.925, 6.609, 7.159], [0.447, 2.063, 5.241], [4.107, 12.487, 9.226], [8.956, 3.014, 5.585], [8.048, 0.061, 1.13], [3.062, 2.033, 2.9], [3.322, 2.233, 10.775], [11.285, 10.805, 8.039], [0.293, 10.051, 13.725], [8.257, 6.117, 0.08], [3.391, 10.162, 1.628], [6.923, 9.389, 12.776], [6.98, 6.3, 5.721], [1.005, 11.08, 8.374], [5.985, 13.864, 11.804], [1.314, 8.988, 4.296], [12.663, 13.251, 0.38], [10.764, 8.722, 13.147], [11.384, 8.702, 3.019], [3.214, 9.785, 11.249], [11.701, 4.885, 0.186], [6.893, 4.304, 2.597], [0.127, 0.943, 10.925], [10.039, 5.572, 7.573], [12.93, 7.976, 6.863]], "Si": [[6.436, 7.47, 0.057], [9.472, 0.746, 13.393], [4.012, 4.203, 9.873], [1.937, 0.601, 4.32], [12.611, 9.625, 12.131], [13.038, 10.38, 9.418], [8.191, 0.01, 7.817], [7.925, 13.753, 10.631], [0.108, 4.834, 0.299], [12.046, 4.403, 2.375], [6.794, 1.24, 13.52]]}}, "structure_relaxed_by_dft": {"cubic_cell_side_angstrom": 13.886, "positions_angstrom": {"As": [[12.021, 10.018, 5.753], [11.175, 3.553, 5.034], [10.846, 10.784, 1.772], [11.785, 1.743, 10.371], [0.488, 6.954, 5.264], [4.193, 0.537, 1.485], [5.039, 10.259, 9.787], [5.957, 4.291, 4.752], [8.832, 11.121, 4.185], [8.876, 9.178, 11.432], [4.619, 11.186, 3.392], [1.125, 3.141, 11.231], [6.996, 7.086, 9.063], [7.643, 5.095, 7.712], [0.413, 1.372, 7.65], [2.064, 11.656, 10.41], [11.905, 2.075, 7.847], [0.644, 0.454, 1.446], [5.195, 10.842, 6.563], [8.924, 6.825, 10.639], [7.948, 6.488, 2.53], [2.735, 4.486, 6.314], [8.551, 0.629, 5.019], [0.166, 7.984, 1.0], [2.354, 8.034, 2.339], [12.734, 4.36, 8.427], [9.965, 8.96, 4.889], [4.753, 6.723, 11.23], [3.086, 11.481, 5.371], [10.173, 7.691, 8.638]], "S": [[1.225, 3.12, 13.567], [4.397, 9.167, 7.874], [2.802, 5.841, 10.416], [4.55, 6.537, 13.482], [12.052, 3.983, 10.592], [8.455, 2.494, 12.788], [0.906, 6.561, 13.258], [7.729, 12.222, 9.163], [12.453, 11.549, 11.057], [3.316, 13.727, 5.77], [9.837, 13.472, 6.606], [11.519, 2.424, 3.061], [0.975, 3.443, 8.405], [1.045, 12.89, 3.215], [5.084, 2.331, 0.364], [9.555, 13.076, 11.96], [6.104, 7.845, 2.154], [0.264, 4.802, 2.414], [10.737, 12.206, 3.557], [13.053, 8.443, 10.386], [10.98, 5.505, 3.822], [6.731, 0.494, 6.409], [5.717, 9.648, 4.68], [8.419, 1.481, 9.408], [4.541, 4.177, 7.735], [5.877, 4.723, 10.787]], "Se": [[11.629, 1.345, 0.0], [2.434, 13.642, 13.867], [8.186, 8.798, 7.825], [3.863, 5.405, 4.33], [8.484, 10.36, 1.925], [1.897, 6.585, 7.18], [0.354, 1.938, 5.271], [4.044, 12.437, 9.284], [8.88, 2.971, 5.557], [7.989, 0.125, 1.223], [2.986, 2.07, 2.924], [3.318, 2.229, 10.732], [11.216, 10.796, 7.97], [0.307, 10.021, 13.595], [8.305, 6.202, 0.115], [3.371, 10.094, 1.624], [6.819, 9.34, 12.696], [7.014, 6.246, 5.703], [1.001, 10.946, 8.354], [5.994, 0.026, 11.828], [1.38, 8.986, 4.311], [12.748, 13.121, 0.311], [10.652, 8.825, 13.133], [11.422, 8.703, 3.001], [3.209, 9.671, 11.257], [11.68, 4.767, 0.149], [6.844, 4.376, 2.52], [0.143, 0.956, 10.959], [10.01, 5.532, 7.541], [12.838, 7.975, 6.798]], "Si": [[6.411, 7.456, 0.104], [9.476, 0.727, 13.473], [4.031, 4.193, 9.817], [1.938, 0.577, 4.347], [12.507, 9.662, 12.067], [12.948, 10.341, 9.351], [8.178, 13.873, 7.886], [7.953, 13.701, 10.698], [0.112, 4.809, 0.273], [12.031, 4.375, 2.359], [6.804, 1.317, 13.544]]}}, "run_times": ["melt and quench on a learned NEP in LAMMPS, and an anneal on PET-MAD-S 1.6, 6 runs (97 to 103 atoms): 1,059 to 1,401 s each on 4 vCPUs (AMD EPYC).", "r²SCAN+rVV10 relaxation in VASP, 6 runs (97 to 103 atoms): 317 to 2,532 s each on 16 vCPUs (AMD EPYC).", "r²SCAN response to a field in VASP, 4 runs (97 to 103 atoms): 1,048 to 2,555 s each on 16 vCPUs (AMD EPYC, Intel Xeon).", "r²SCAN+rVV10 force constants in VASP, 4 runs (97 to 103 atoms): 320 to 762 s each on 16 vCPUs (AMD EPYC, Intel Xeon).", "r²SCAN+rVV10 elastic constants in VASP, 6 runs (97 to 103 atoms): 603 to 1,136 s each on 16 vCPUs (AMD EPYC, Intel Xeon).", "HSE06 levels in VASP, 4 runs (97 to 103 atoms): 208 to 248 s each on 16 vCPUs (AMD EPYC, Intel Xeon).", "r²SCAN optical spectrum in VASP, 4 runs (97 to 103 atoms): 401 to 836 s each on 16 vCPUs (AMD EPYC, Intel Xeon)."]}